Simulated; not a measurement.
{"formula": "Sr4GaGe3", "space_group": "Pmm2", "property": "orbital make-up of the electronic states", "method": {"name": "r²SCAN, with Löwdin's projections of the states", "program": "our DFT code", "known_error": "In our tests on 61 crystals, our DFT code and VASP agreed within 0.05 eV on a centre and 1 point on a share nine times in ten, but another choice of orbitals often changes a share by 10 to 60% of itself, and typically moves a centre by 0.1 eV, or by 0.3 for an early metal's d and 0.7 for a metal's p."}, "notes": ["Our DFT code projects the states on free atoms' orbitals, made orthogonal by Löwdin's method, and our own script averages over energy, so counts and shares are approximate.", "A shell's centre is the mean energy of the middle 80% of its filled states, over all its element's atoms, and its marks are the means around their 10% and 90% points. Its count includes its share of the bonds, so a formally empty shell has one too.", "Energies are from the Fermi level, and states are counted down to −17 eV. A shell may have gaps between its marks, so its centre is a mean and needn't be a level. Weight in a distant band can pull a mark far out, and the centre too.", "Densities of states are of both spins, and are converged to about 5%, except beside narrow peaks and in dips. Those at the Fermi level are averaged over about 0.1 eV, so beside a steep edge they take in its tail.", "The rest of the states lies in shells that aren't named, such as most elements' outer s, or in no orbital, as between the atoms. Most metals' empty p shells aren't projected on, so their neighbours' counts and shares take in part of that weight.", "The empty d shell of Sr is projected on for the shares, and not for the counts.", "The d shell of Sr is wide enough to take in part of the neighbours' states, so its weight at the Fermi level can be too high."], "structure": {"cell": {"a": 4.242, "b": 4.796, "c": 11.537}, "sites": [["Sr", "1a", 0, 0, 0], ["Sr", "1b", 0, 0.5, 0.4952], ["Sr", "1c", 0.5, 0, 0.2712], ["Sr", "1d", 0.5, 0.5, 0.7727], ["Ga", "1a", 0, 0, 0.7001], ["Ge", "1b", 0, 0.5, 0.2037], ["Ge", "1c", 0.5, 0, 0.5648], ["Ge", "1d", 0.5, 0.5, 0.0668]], "relaxed_in": "r²SCAN", "starting_structure": "a calculated one from the Alexandria database"}, "values": {"filled_shells": {"Ga 4s": {"electrons_per_atom": 1.4, "centre_eV": -5.8, "lower_mark_eV": -8.9, "upper_mark_eV": -2.9}, "Ga 4p": {"electrons_per_atom": 2.8, "centre_eV": -1.55, "lower_mark_eV": -5.7, "upper_mark_eV": -0.3}, "Ge 4s": {"electrons_per_atom": 1.6, "centre_eV": -8.21, "lower_mark_eV": -10.2, "upper_mark_eV": -4.9}, "Ge 4p": {"electrons_per_atom": 3.6, "centre_eV": -2.06, "lower_mark_eV": -5.0, "upper_mark_eV": -0.8}}, "states_at_the_fermi_level_per_eV_per_atom": 0.25, "mean_states_per_eV_per_atom_in_ranges_from_the_fermi_level": {"−1.5 to 0 eV": 0.55, "−0.3 to 0 eV": 0.28, "0 to 0.3 eV": 0.25, "0 to 1.5 eV": 0.51}, "shares_at_the_fermi_level_percent": {"Sr 4d": 49, "Ga 4p": 23, "Ge 4p": 21, "Ge 4s": 2, "the rest": 5}, "states_at_the_fermi_level_per_eV_per_atom_of_its_element": {"Sr 4d": 0.25, "Ga 4s": 0.01, "Ga 4p": 0.47, "Ge 4s": 0.013, "Ge 4p": 0.14}}, "ground_state": {"method": "r²SCAN", "program": "our DFT code", "energy_above_hull_meV_per_atom": 9, "magnetic_order": "none"}, "notes_on_the_results": {"notes": ["Within 1.5 eV of the Fermi level the density of states, per eV and atom and averaged over about 0.1 eV, is highest (0.86) at −1.15 eV. Within 1.5 eV of the Fermi level it is lowest (0.24) at +0.15 eV."]}, "run_times": {"this_property": ["Our DFT code, r²SCAN single point with density of states, 2 runs (8 atoms, 216 k-points, 1,344-point k-mesh for the density of states): 54 to 57 s each on 16 vCPUs (AMD EPYC).", "Of these, the runs added for the analysis of the shells (methods run: r²SCAN) used 14 vCPU-minutes.", "Of these, the runs added for the analysis of the Fermi level (methods run: r²SCAN) used 15 vCPU-minutes.", "A calculation may also rest on runs that weren't added for it."]}}